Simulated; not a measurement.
{"material": "amorphous SiO₂/largely crystalline HfO₂ with an oxide layer of 50% Ag and 50% Sr, at 10.9×10¹⁴ cations/cm²", "family": "thinner and thicker dipole layers between amorphous silica and largely crystalline hafnia", "design": {"dopant": "Ag", "codopant": "Sr", "share": 50, "cations": 12}, "added_cations_1e14_per_cm2": {"Ag": 5.44, "Sr": 5.44}, "method": "Learned potentials made this structure. NEP89 quenched the two films, and PET-MAD relaxed them, and then, with every mass set to 25 u, melted the middle of the stack at 5000 K, held it at 3200 K for 4.5 ps, cooled it to 1400 K in 9 ps and then to 100 K, and relaxed it. r²SCAN at 500 eV (PAW, Γ point, dipole correction) then relaxed it for up to 12 steps, towards 0.12 eV/Å. Atoms tagged 0 stayed where the potentials put them, and those tagged 2 moved as one body. The undoped stacks' and crystalline oxides' values were calculated beforehand in the DFT code, with the same PAW files. A threshold shift is the vacuum step of a blank, which is the same stack with a layer of HfO₂, less this stack's. The blank's layer has as many cations as this one. What HSE06 adds to the blank is taken from a blank with eight. No cell was tested for whether bonds still join the silica to the hafnia.", "check_against_measurements": "At this dose the method failed its check. With La, Al and Y, mean shifts from the blank were 0.37 V off, where predicting no shift gives 0.29, though the three came out in the measured order. From the stack with no layer, which wasn't the check's zero, they were 0.20 V off. The measured values were interpolated or scaled from other doses, and the other elements and quantities are unchecked at this one. No measured shift was compared for Ag. Measured with Sr alone, in other stacks: the most negative of five caps of unknown dose (Kirsch et al., Applied Physics Letters, 2008), whose shifts were 0.25 to 0.6 V in size (Sivasubramani et al., VLSI Symposium 2007).", "limits": "There is no silicon channel, gate metal or fixed charge, and the layer was put at the interface by hand. The potentials have no explicit long-range electrostatics. PET-MAD's energies favour large dipoles more than r²SCAN's do, so it probably exaggerates differences between layers. The slab's free faces can set its gap. The melt's height is fixed by an assumed volume for each oxide, which the added thickness mostly repeats.", "note": "This is one small glass. Its step scatters from glass to glass by 0.6 to 1.2 V, depending on the layer, so only the mean of many is a prediction. A state's shares are as the DFT code divides it among the atoms, and another division would give other shares.", "zero_of_the_shifts": "The blank only adds HfO₂ to HfO₂, which should shift nothing, yet its vacuum step lies 0.41 ± 0.05 V from that of the stack with no layer, for an unknown cause. So the zero of these shifts is unsure by about that much, and those from the blank were mostly more negative than the measured ones.", "threshold_shift_of_all_cells_V": {"mean": -1.502, "standard_error": 0.084, "cells": 121, "mean_from_the_stack_with_no_layer": -1.075}, "r2SCAN": {"vacuum_step_hafnia_less_silica_eV": -0.639, "slab_gap_eV": 1.615, "highest_filled_state_shares": {"Si": 0.01, "O": 0.44, "Hf": 0.02, "Ag": 0.53, "Sr": 0.0}, "lowest_empty_state_shares": {"Si": 0.03, "O": 0.35, "Hf": 0.01, "Ag": 0.58, "Sr": 0.03}, "threshold_shift_V": -0.985, "largest_force_left_eV_per_angstrom": 0.109, "dopants": {"Ag": {"effective_coordination_number": 2.69, "oxygen_bond_angstrom": 2.246, "share_of_its_oxygens_on_Si": 0.77, "share_of_its_oxygens_on_Hf": 0.38}, "Sr": {"effective_coordination_number": 4.22, "oxygen_bond_angstrom": 2.482, "share_of_its_oxygens_on_Si": 0.7, "share_of_its_oxygens_on_Hf": 0.39}}, "Si_O_Si_bridges": 40, "oxygens_on_one_Si": 16, "O_O_bonds": 0}, "structure_from_the_learned_potentials": {"cell_angstrom": [10.5, 10.5, 30.0], "elements": "Si Si O O O O Si Si O Si Si Si O O Si O O O O O Si Si Si O Si Si O O Si Si O Si O O O O O Si Si O O O O O O O O O O O Si O Si O O O Si O O O Si O O O O O O O O Si Si O O O O O Hf Hf Hf O O O Hf O O O O O Hf O Hf O Hf O O O O Hf O O Hf O Hf Hf Hf O O Hf Hf O Hf O O O O O Hf O O O O O Hf Hf Hf O Hf O Hf O O O O O O Hf O O O O O Hf O Hf O O Ag Ag O Ag O Sr O O O Ag Sr Ag Ag Sr O Sr Sr O Sr", "tags": "111011101000100000101010100111110001000011100110010010100101111001100101112111111212122221212121122212221112112222121112212121122211112222221121111111111111111111111", "positions_angstrom": [[0.525, 1.512, 10.303], [8.111, 1.119, 9.27], [1.755, 5.652, 9.649], [2.651, 1.291, 7.287], [1.434, 0.446, 9.494], [8.324, 7.591, 12.545], [2.613, 8.423, 15.655], [8.625, 1.405, 6.177], [7.813, 10.174, 12.294], [2.862, 2.906, 7.217], [1.826, 6.92, 8.57], [10.411, 3.842, 6.128], [9.802, 4.859, 14.921], [6.499, 3.457, 7.451], [7.624, 4.631, 7.495], [4.256, 3.054, 6.296], [7.015, 5.874, 6.671], [8.949, 10.359, 5.755], [1.1, 0.807, 14.406], [7.37, 8.236, 5.629], [8.191, 0.609, 13.604], [3.783, 0.12, 7.324], [2.209, 4.038, 9.952], [3.461, 9.398, 6.293], [0.505, 1.824, 13.307], [7.291, 8.768, 8.835], [8.755, 1.414, 7.82], [0.915, 3.364, 13.506], [0.682, 4.898, 14.018], [7.311, 3.941, 10.394], [9.384, 1.653, 13.216], [3.286, 5.449, 15.905], [2.096, 7.242, 5.424], [6.136, 8.044, 7.945], [7.091, 1.838, 5.691], [4.574, 4.948, 15.074], [9.135, 4.276, 7.04], [0.604, 6.722, 5.911], [6.324, 7.329, 6.482], [3.176, 3.6, 8.676], [4.504, 0.464, 13.097], [0.999, 1.302, 11.843], [7.229, 2.34, 9.876], [7.843, 4.937, 9.058], [9.776, 2.42, 5.545], [7.376, 8.217, 10.359], [1.53, 8.33, 9.289], [1.421, 3.504, 6.71], [3.222, 7.095, 7.747], [8.477, 4.215, 11.459], [3.409, 7.758, 6.269], [8.639, 8.682, 7.876], [7.252, 8.645, 11.998], [4.869, 7.239, 5.76], [2.801, 9.463, 11.268], [10.0, 7.893, 5.646], [8.78, 8.806, 6.228], [9.464, 1.025, 10.18], [7.026, 10.352, 9.083], [5.726, 8.583, 12.595], [4.827, 9.532, 13.676], [5.847, 4.13, 11.016], [0.825, 3.068, 9.836], [5.224, 0.85, 7.1], [3.758, 9.966, 8.785], [5.703, 9.471, 15.059], [2.982, 3.738, 11.281], [0.204, 5.249, 5.291], [0.657, 6.54, 7.528], [2.427, 9.667, 9.767], [5.748, 2.313, 6.579], [4.895, 1.514, 16.254], [3.46, 7.084, 16.069], [8.549, 1.049, 19.639], [7.935, 2.495, 24.704], [2.67, 9.48, 16.873], [7.467, 5.801, 19.295], [4.925, 4.16, 20.674], [4.919, 7.757, 20.54], [3.354, 8.83, 14.199], [3.736, 9.454, 20.672], [2.685, 5.999, 24.698], [10.438, 7.754, 20.582], [10.377, 2.497, 24.647], [6.044, 4.263, 18.949], [7.937, 5.993, 24.699], [2.679, 9.498, 24.701], [10.331, 7.75, 22.69], [9.082, 7.746, 24.277], [1.135, 5.998, 21.026], [6.495, 9.494, 23.176], [7.309, 9.708, 17.368], [9.083, 0.744, 24.279], [3.766, 5.841, 20.535], [7.608, 4.241, 22.887], [7.918, 6.22, 17.447], [9.143, 6.242, 20.313], [3.829, 0.746, 24.277], [5.081, 0.744, 22.692], [7.61, 0.742, 22.891], [10.349, 0.596, 20.405], [5.082, 7.744, 22.69], [3.829, 7.747, 24.274], [3.831, 4.246, 24.278], [7.348, 9.733, 19.363], [6.231, 9.476, 21.062], [1.088, 9.485, 21.02], [1.246, 5.999, 23.171], [6.614, 0.63, 16.001], [6.266, 5.974, 21.062], [6.495, 5.993, 23.176], [7.609, 7.746, 22.889], [5.081, 4.245, 22.694], [10.332, 0.746, 22.691], [3.652, 7.72, 18.853], [10.378, 5.998, 24.644], [2.396, 6.057, 19.113], [6.279, 2.539, 21.033], [0.818, 4.765, 18.77], [2.359, 7.75, 22.882], [2.36, 0.749, 22.885], [1.046, 8.18, 15.339], [6.494, 2.492, 23.177], [7.235, 2.486, 19.035], [1.243, 9.499, 23.171], [3.322, 0.757, 18.973], [4.587, 0.862, 20.556], [10.373, 9.499, 24.646], [1.246, 2.498, 23.173], [2.684, 2.498, 24.702], [3.673, 2.684, 20.644], [0.673, 0.106, 18.691], [8.596, 3.927, 19.545], [5.999, 0.804, 19.117], [5.12, 9.494, 24.644], [9.082, 4.243, 24.274], [5.126, 2.494, 24.65], [5.128, 5.998, 24.65], [7.93, 9.495, 24.709], [2.36, 4.248, 22.887], [3.203, 4.994, 17.482], [10.352, 4.35, 20.44], [10.332, 4.244, 22.688], [2.454, 9.526, 18.955], [1.029, 7.618, 18.848], [6.457, 7.745, 19.167], [8.451, 6.221, 14.079], [6.102, 3.678, 15.99], [0.536, 2.472, 20.869], [3.12, 1.26, 15.154], [9.1, 9.167, 20.192], [10.5, 10.278, 16.357], [6.961, 1.549, 14.112], [1.846, 5.17, 15.189], [8.545, 10.291, 14.94], [5.074, 4.713, 12.949], [9.71, 6.081, 10.922], [3.553, 2.625, 17.739], [7.691, 3.638, 13.527], [4.557, 1.896, 11.237], [0.657, 6.021, 12.87], [6.016, 7.662, 16.703], [10.262, 6.085, 16.908], [7.466, 2.228, 17.08], [1.234, 8.833, 12.903]]}, "structure_after_r2SCAN": {"cell_angstrom": [10.5, 10.5, 30.0], "elements": "Si Si O O O O Si Si O Si Si Si O O Si O O O O O Si Si Si O Si Si O O Si Si O Si O O O O O Si Si O O O O O O O O O O O Si O Si O O O Si O O O Si O O O O O O O O Si Si O O O O O Hf Hf Hf O O O Hf O O O O O Hf O Hf O Hf O O O O Hf O O Hf O Hf Hf Hf O O Hf Hf O Hf O O O O O Hf O O O O O Hf Hf Hf O Hf O Hf O O O O O O Hf O O O O O Hf O Hf O O Ag Ag O Ag O Sr O O O Ag Sr Ag Ag Sr O Sr Sr O Sr", "tags": "111011101000100000101010100111110001000011100110010010100101111001100101112111111212122221212121122212221112112222121112212121122211112222221121111111111111111111111", "positions_angstrom": [[0.568, 1.504, 10.236], [8.129, 1.111, 9.278], [1.745, 5.646, 9.623], [2.651, 1.291, 7.287], [1.409, 0.401, 9.408], [8.508, 7.617, 12.509], [2.828, 8.516, 15.505], [8.625, 1.405, 6.177], [7.982, 10.18, 12.096], [2.862, 2.906, 7.217], [1.826, 6.92, 8.57], [10.411, 3.842, 6.128], [10.153, 4.964, 14.843], [6.499, 3.457, 7.451], [7.624, 4.631, 7.495], [4.256, 3.054, 6.296], [7.015, 5.874, 6.671], [8.949, 10.359, 5.755], [1.317, 0.934, 14.332], [7.37, 8.236, 5.629], [8.406, 0.611, 13.394], [3.783, 0.12, 7.324], [2.204, 4.044, 9.938], [3.461, 9.398, 6.293], [0.708, 1.873, 13.184], [7.291, 8.768, 8.835], [8.755, 1.414, 7.82], [1.073, 3.428, 13.317], [0.962, 4.955, 13.862], [7.411, 3.937, 10.39], [9.586, 1.686, 13.059], [3.63, 5.549, 15.7], [2.096, 7.242, 5.424], [6.136, 8.044, 7.945], [7.091, 1.838, 5.691], [5.045, 5.256, 14.98], [9.135, 4.276, 7.04], [0.604, 6.722, 5.911], [6.324, 7.329, 6.482], [3.176, 3.6, 8.676], [4.681, 0.487, 12.953], [1.176, 1.323, 11.726], [7.257, 2.344, 9.875], [7.843, 4.937, 9.058], [9.776, 2.42, 5.545], [7.478, 8.161, 10.317], [1.524, 8.32, 9.29], [1.421, 3.504, 6.71], [3.222, 7.095, 7.747], [8.625, 4.18, 11.399], [3.409, 7.758, 6.269], [8.639, 8.682, 7.876], [7.417, 8.642, 11.932], [4.869, 7.239, 5.76], [2.812, 9.449, 11.242], [10.0, 7.893, 5.646], [8.78, 8.806, 6.228], [9.501, 1.035, 10.158], [7.026, 10.352, 9.083], [5.892, 8.581, 12.514], [4.984, 9.562, 13.546], [5.968, 4.201, 11.029], [0.84, 3.063, 9.769], [5.224, 0.85, 7.1], [3.758, 9.966, 8.785], [5.86, 9.54, 14.931], [2.992, 3.792, 11.256], [0.204, 5.249, 5.291], [0.657, 6.54, 7.528], [2.428, 9.665, 9.752], [5.748, 2.313, 6.579], [5.216, 1.672, 16.057], [3.634, 7.17, 15.954], [8.987, 1.115, 19.309], [8.406, 2.565, 24.401], [2.995, 9.612, 16.655], [7.88, 5.861, 18.969], [5.374, 4.221, 20.379], [5.366, 7.831, 20.254], [3.521, 8.848, 14.028], [4.192, 9.527, 20.413], [3.156, 6.07, 24.394], [10.869, 7.837, 20.296], [10.848, 2.568, 24.344], [6.469, 4.32, 18.631], [8.408, 6.064, 24.396], [3.149, 9.569, 24.398], [10.801, 7.821, 22.387], [9.552, 7.817, 23.973], [1.582, 6.077, 20.728], [6.965, 9.565, 22.873], [7.697, 9.741, 17.089], [9.553, 0.814, 23.976], [4.228, 5.911, 20.249], [8.079, 4.312, 22.584], [8.243, 6.284, 17.098], [9.609, 6.337, 19.885], [4.3, 0.816, 23.974], [5.552, 0.815, 22.389], [8.081, 0.813, 22.588], [10.764, 0.682, 20.127], [5.552, 7.814, 22.387], [4.3, 7.818, 23.971], [4.302, 4.317, 23.975], [7.786, 9.804, 19.066], [6.686, 9.56, 20.765], [1.542, 9.564, 20.712], [1.716, 6.07, 22.868], [6.862, 0.691, 15.791], [6.74, 6.026, 20.758], [6.966, 6.064, 22.872], [8.08, 7.816, 22.586], [5.552, 4.316, 22.39], [10.803, 0.816, 22.388], [4.096, 7.814, 18.587], [10.848, 6.069, 24.341], [2.83, 6.156, 18.856], [6.749, 2.614, 20.723], [1.263, 4.842, 18.486], [2.83, 7.82, 22.579], [2.831, 0.82, 22.582], [1.25, 8.246, 15.266], [6.965, 2.562, 22.874], [7.676, 2.552, 18.723], [1.713, 9.57, 22.868], [3.746, 0.844, 18.729], [5.05, 0.925, 20.274], [10.844, 9.57, 24.343], [1.716, 2.568, 22.87], [3.154, 2.569, 24.399], [4.133, 2.747, 20.416], [1.095, 0.226, 18.432], [9.034, 4.003, 19.221], [6.433, 0.87, 18.804], [5.59, 9.565, 24.341], [9.553, 4.314, 23.971], [5.596, 2.565, 24.347], [5.598, 6.069, 24.347], [8.401, 9.566, 24.406], [2.83, 4.318, 22.584], [3.606, 5.037, 17.254], [10.786, 4.423, 20.124], [10.802, 4.314, 22.385], [2.86, 9.625, 18.732], [1.47, 7.718, 18.58], [6.89, 7.81, 18.887], [8.625, 6.316, 14.148], [6.464, 3.792, 15.856], [0.968, 2.554, 20.564], [3.38, 1.372, 15.014], [9.542, 9.248, 19.908], [10.663, 10.411, 16.202], [7.177, 1.544, 13.904], [2.265, 5.177, 14.898], [8.792, 10.243, 14.678], [5.553, 4.87, 12.963], [9.762, 6.108, 10.867], [3.766, 2.745, 17.553], [8.124, 3.681, 13.581], [4.62, 2.052, 11.236], [0.857, 6.096, 12.732], [6.261, 7.701, 16.481], [10.634, 6.264, 16.749], [7.894, 2.251, 16.774], [1.307, 8.628, 12.821]]}, "run_times": ["melt and quench of 2 cells with the learned potential PET-MAD, 64 runs (165 atoms): 2,866 to 7,043 s each on 4 vCPUs (AMD EPYC, Intel Xeon).", "r²SCAN relaxation, 124 runs (165 atoms): 115 to 1,288 s each on 16 vCPUs (AMD EPYC, Intel Xeon).", "HSE06 single point, 4 runs (165 atoms): 513 to 999 s each on 16 vCPUs (AMD EPYC, Intel Xeon)."]}